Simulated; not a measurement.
{"formula": "La6FeSn2S14", "space_group": "P3", "property": "electronic permittivity and Born charges", "method": {"name": "HSE06 perturbation theory, with the ions held, on the structure from r²SCAN, in its magnetic order and averaged over that order's domains", "program": "dft", "known_error": "In our tests of HSE06 on 15 magnetic insulators, beside four in which it gave no value or didn't finish, the electronic permittivity was typically 6% from the measured one, and no crystal's mean error was much over 10%, except in two compounds of Eu, whose values were 20 and 51% too high."}, "notes": ["The indices and the reflectance, at normal incidence, hold well below the gap and above the vibrations, and the polarisability is by Clausius and Mossotti's relation. A single permittivity is a mean over directions, and the single index and the reflectance follow from the mean electronic permittivity. The principal indices are listed lowest first, and the birefringence is their spread.", "Tensors have x along a and y in the plane of a and b, and a Born tensor is that of the atom at its site's listed position, with a row for each direction of the field. An element's sites are numbered in the structure's order.", "The structure's stability wasn't tested in HSE06.", "The values leave out spin–orbit coupling.", "The remaining notes are on the crystal's structure and ground state.", "r²SCAN can choose the wrong magnetic order, or give one to a crystal that really has none."], "caution": "Some of these results are doubtful; see the notes after them.", "structure": {"cell": {"a": 10.328, "c": 6.065}, "sites": [["La", "3d", 0.1347, 0.3548, 0], ["La", "3d", 0.3567, 0.2232, 0.5001], ["Fe", "1a", 0, 0, 0.2815], ["Sn", "1b", "1/3", "2/3", 0.4216], ["Sn", "1c", "2/3", "1/3", 0.927], ["S", "1b", "1/3", "2/3", 0.8097], ["S", "1c", "2/3", "1/3", 0.3145], ["S", "3d", 0.0914, 0.2419, 0.5124], ["S", "3d", 0.0912, 0.5741, 0.2573], ["S", "3d", 0.2408, 0.1472, 0.0477], ["S", "3d", 0.5145, 0.0913, 0.7628]], "relaxed_in": "r²SCAN", "starting_structure": "a guess, made by putting other elements into a known structure and scaling its cell"}, "values": {"electronic_permittivity": 6.28, "refractive_index": 2.51, "principal_refractive_indices": [2.506, 2.507, 2.507], "birefringence": 0.001, "reflectance_below_the_gap": 0.185, "electronic_polarisability_Å3_per_formula_unit": 85.3, "electronic_permittivity_tensor": [[6.28, 0, 0], [0, 6.28, 0], [0, 0, 6.28]], "born_charges_e": [{"site": "La1", "mean": 4.22, "tensor": [[3.8, -0.13, 0.35], [-0.01, 4.99, 0.33], [0.24, -0.37, 3.88]]}, {"site": "La2", "mean": 4.18, "tensor": [[4.64, 0.51, 0.72], [0.66, 4.19, 0.04], [0.38, 0.01, 3.71]]}, {"site": "Fe", "mean": 1.9, "tensor": [[1.95, -0.05, 0], [0.05, 1.95, 0], [0, 0, 1.79]]}, {"site": "Sn1", "mean": 3.19, "tensor": [[3.04, 0.15, 0], [-0.15, 3.04, 0], [0, 0, 3.48]]}, {"site": "Sn2", "mean": 3.21, "tensor": [[3.06, 0.14, 0], [-0.14, 3.06, 0], [0, 0, 3.52]]}, {"site": "S1", "mean": -2.24, "tensor": [[-2.05, -0.06, 0], [0.06, -2.05, 0], [0, 0, -2.62]]}, {"site": "S2", "mean": -2.19, "tensor": [[-2.05, -0.04, 0], [0.04, -2.05, 0], [0, 0, -2.47]]}, {"site": "S3", "mean": -2.64, "tensor": [[-3.23, -0.12, 0.14], [-0.29, -2.02, -0.45], [0.05, -0.46, -2.65]]}, {"site": "S4", "mean": -2.2, "tensor": [[-2.57, 0.2, 0.19], [0.29, -2.3, -0.16], [0.32, -0.08, -1.73]]}, {"site": "S5", "mean": -2.6, "tensor": [[-2.44, 0.71, 0.17], [0.58, -2.78, 0.05], [0.17, 0.09, -2.59]]}, {"site": "S6", "mean": -2.25, "tensor": [[-2.59, -0.29, 0.22], [-0.23, -2.31, 0.1], [0.25, 0.25, -1.86]]}]}, "ground_state": {"method": "r²SCAN", "program": "dft", "energy_above_hull_meV_per_atom": 1, "magnetic_order": "ferromagnetic", "kind_of_order_is_decided_in_this_method": false}, "notes_on_the_results": {"notes": ["Where the gap without exact exchange is narrow or closed, as it is here, HSE06's electronic permittivity can be far off.", "The remaining notes are on the crystal's structure and ground state.", "The magnetic order is undecided, since the lowest states are too close to rank with confidence.", "A distortion to a lower symmetry strains the crystal by up to 0.5% and shifts atoms by up to 0.05 Å, which is averaged out in the structure that is given.", "Without a U, the gap in r²SCAN of a compound with moments on an open d shell can be several times too narrow."]}, "run_times": {"this_property": ["HSE06 single point (23 atoms, 24 k-points, spin-polarised): 8.3 min on 16 vCPUs (Intel Xeon).", "HSE06 DFPT permittivity and Born charges with their ground state (23 atoms, 24 k-points, further k-points of its own for the field's response, spin-polarised): 18 min on 32 vCPUs (AMD EPYC).", "Together these used 12 vCPU-hours."]}}